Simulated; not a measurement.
{"formula": "KTiI3", "space_group": "P1", "property": "orbital make-up of the electronic states", "method": {"name": "r²SCAN+U+rVV10 (U = 1.4 eV on Ti), with Löwdin's projections of the states", "program": "our DFT code", "known_error": "In our tests on eleven compounds of Cr to Ni, VASP's U, which acts on other orbitals than our DFT code's, gave the d states 1 to 9 points more of the valence edge, in one made the lowest empty state another band's, and moved the d states' centre up by up to 0.4 eV and the anion's p down by up to 0.6 in the five where those were compared, while another choice of orbitals often changes a share by 10 to 60% of itself."}, "notes": ["Our DFT code projects the states on free atoms' orbitals, made orthogonal by Löwdin's method, and our own script averages over energy, so counts and shares are approximate.", "A shell's centre is the mean energy of the middle 80% of its filled states, over all its element's atoms, and its marks are the means around their 10% and 90% points. Its count includes its share of the bonds, so a formally empty shell has one too.", "Energies are from the valence-band top, and states are counted down to −17 eV. A shell may have gaps between its marks, so its centre is a mean and needn't be a level. Weight in a distant band can pull a mark far out, and the centre too.", "The U lowers the filled states of the shell that it acts on and raises the empty ones, so these figures depend on its size.", "The shares of the highest filled and the lowest empty state are means over any states that are degenerate with them. Those within 0.3 eV can differ, since a flatter band nearby can outweigh that state.", "The rest of the states lies in shells that aren't named, such as most elements' outer s, or in no orbital, as between the atoms. Most metals' empty p shells aren't projected on, so their neighbours' counts and shares take in part of that weight.", "These states are calculated without spin–orbit coupling, which would split I 5p.", "The remaining notes are on the crystal's structure and ground state.", "In our tests on five chlorides and bromides, the gap in r²SCAN with a U was up to 1.5 eV too narrow.", "r²SCAN+U+rVV10 can choose the wrong magnetic order, or give one to a crystal that really has none.", "With a U, an order of the d orbitals can distort a crystal far more than it really does."], "caution": "The crystal's structure or ground state is in some doubt; see the notes after the results.", "structure": {"cell": {"a": 7.046, "b": 13.703, "c": 13.733, "alpha": 119.87, "beta": 90.01, "gamma": 90}, "sites": [["K", "1a", 0, 0, 0], ["K", "1a", 0.0003, 0.6737, 0.3709], ["K", "1a", 0.0042, 0.3003, 0.6766], ["K", "1a", 0.4978, 0.3113, 0.9915], ["K", "1a", 0.503, 0.6792, 0.6873], ["K", "1a", 0.5028, 0.9848, 0.3679], ["Ti", "1a", 0.0833, 0.3237, 0.3482], ["Ti", "1a", 0.0951, 0.6593, 0.0162], ["Ti", "1a", 0.313, 0.9904, 0.6818], ["Ti", "1a", 0.585, 0.6597, 0.0172], ["Ti", "1a", 0.5934, 0.3244, 0.3481], ["Ti", "1a", 0.8129, 0.9912, 0.6825], ["I", "1a", 0.0635, 0.8174, 0.6787], ["I", "1a", 0.0642, 0.1604, 0.8555], ["I", "1a", 0.0638, 0.9973, 0.5139], ["I", "1a", 0.337, 0.5161, 0.4155], ["I", "1a", 0.3379, 0.2022, 0.1565], ["I", "1a", 0.3382, 0.259, 0.4742], ["I", "1a", 0.3389, 0.5935, 0.1479], ["I", "1a", 0.339, 0.8571, 0.0849], ["I", "1a", 0.3401, 0.5263, 0.8206], ["I", "1a", 0.5632, 0.9845, 0.8503], ["I", "1a", 0.5637, 0.1643, 0.6851], ["I", "1a", 0.5646, 0.8214, 0.5085], ["I", "1a", 0.8369, 0.1269, 0.2818], ["I", "1a", 0.8382, 0.3888, 0.2159], ["I", "1a", 0.8376, 0.4523, 0.5456], ["I", "1a", 0.839, 0.4674, 0.9479], ["I", "1a", 0.8387, 0.7259, 0.8915], ["I", "1a", 0.8404, 0.7854, 0.2072]], "relaxed_in": "r²SCAN+U+rVV10 (U = 1.4 eV on Ti)", "starting_structure": "a calculated one from the Materials Cloud three-dimensional crystals database, as copied in the data set Massive Atomic Diversity"}, "values": {"filled_shells": {"K 3p": {"electrons_per_atom": 6.0, "centre_eV": -14.32, "lower_mark_eV": -14.4, "upper_mark_eV": -14.3}, "Ti 3d": {"electrons_per_atom": 2.7, "centre_eV": -1.19, "lower_mark_eV": -3.8, "upper_mark_eV": -0.1}, "I 5p": {"electrons_per_atom": 5.5, "centre_eV": -2.78, "lower_mark_eV": -4.1, "upper_mark_eV": -1.7}}, "shares_within_0.3_eV_of_the_valence_band_top_percent": {"Ti 3d": 81, "I 5p": 17, "the rest": 2}, "shares_within_0.3_eV_of_the_conduction_band_bottom_percent": {"Ti 3d": 91, "I 5p": 5, "the rest": 4}, "shares_of_the_highest_filled_state_percent": {"Ti 3d": 77, "I 5p": 22, "the rest": 1}, "shares_of_the_lowest_empty_state_percent": {"Ti 3d": 91, "I 5p": 4, "the rest": 5}}, "ground_state": {"method": "r²SCAN+U+rVV10", "program": "our DFT code", "energy_above_hull_meV_per_atom": 23, "magnetic_order": "ferrimagnetic"}, "notes_on_the_results": {"notes": ["The highest energy at which K 3p holds most of the states is −14.24 eV, and the next band begins 0.65 eV above that.", "The remaining notes are on the crystal's structure and ground state.", "The crystal's relaxation moved far from the starting structure.", "The crystal's relaxation began in space group P6_3/m with 30 atoms in the primitive cell, and didn't keep that symmetry.", "Its opposed Ti moments are equal, as in an antiferromagnet, and it counts as ferrimagnetic only because no symmetry relates their sites.", "The electrons with a U may settle in several states, and this is the lowest that a search found in this cell."]}, "run_times": {"this_property": ["Our DFT code, r²SCAN+U+rVV10 single point with density of states (30 atoms, 36 k-points, 200-point k-mesh for the density of states, spin-polarised): 47 min on 16 vCPUs (Intel Xeon)."]}}